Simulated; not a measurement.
{"formula": "YPSe2S2", "space_group": "P-1", "property": "band gap", "method": {"name": "HSE06, without phonons or spin–orbit coupling, but for the values that name the coupling", "program": "dft", "known_error": "In our tests on 150 semiconductors to which it gave 1 to 4 eV, HSE06 missed the measured gap by 0.3 eV on average, and was up to about 1 eV too narrow in ionic ones."}, "notes": ["HSE06's band edges were sought on its k-mesh, at points where the ground state's bands lie at or near their edges, and where its own levels pointed to a narrower gap. So a place that symmetry doesn't fix is usually taken from those bands, and is only rough.", "Coordinates of k are in the reciprocal axes of the conventional cell."], "caution": "The crystal's structure or ground state is in some doubt; see the notes after the results.", "values": {"band_gap_eV": 2.61, "gap_type": "indirect", "valence_top_at": "near k = (−0.44, 0.01, 0.08)", "conduction_bottom_at": "near k = (0.1, 0, 0.33)", "least_direct_gap_eV": 2.72, "least_direct_gap_at": "Γ", "band_gap_with_spin_orbit_eV": 2.59}, "structure": {"cell": {"a": 6.524, "b": 6.733, "c": 6.853, "alpha": 94, "beta": 87.14, "gamma": 95.16}, "sites": [["Y", "2i", 0.2068, 0.2936, 0.0664], ["P", "2i", 0.3038, 0.7373, 0.7951], ["Se", "2i", 0.1081, -0.0202, 0.7451], ["Se", "2i", 0.3777, 0.736, 0.1093], ["S", "2i", 0.1017, 0.4874, 0.7414], ["S", "2i", 0.4393, 0.2526, 0.3778]], "relaxed_in": "r²SCAN+rVV10", "starting_structure": "a calculated one from the Open Quantum Materials Database"}, "ground_state": {"method": "r²SCAN+rVV10", "program": "dft", "energy_above_hull_meV_per_atom": 5, "band_gap_eV": 1.99, "magnetic_order": "none"}, "notes_on_the_results": {"notes": ["The gap with spin–orbit coupling is HSE06's, less the 0.02 eV that the coupling takes from the gap in r²SCAN on this structure.", "The remaining notes are on the crystal's structure and ground state.", "The crystal's relaxation moved far from the starting structure."]}, "run_times": {"this_property": ["HSE06 single point with band energies (12 atoms, 36 k-points, bands at 7 k-points): 14 s on 16 vCPUs (AMD EPYC).", "r²SCAN single point (12 atoms, 36 k-points): 21 s on 4 vCPUs (Intel Xeon).", "r²SCAN single point (12 atoms, 144 k-points): 11 s on 16 vCPUs (Intel Xeon).", "r²SCAN single point with band energies, 2 runs (12 atoms, 36 k-points): 6 s (bands at 58 k-points) and 17 s (bands at 126 k-points) on 16 vCPUs.", "r²SCAN single point with band energies, 2 runs (12 atoms, 36 k-points, bands at 15 k-points): 19 s each on 4 vCPUs (Intel Xeon).", "r²SCAN+SOC single point with band energies (12 atoms, 36 k-points, with a search for the band edges over many further k-points): 21 s on 16 vCPUs (Intel Xeon).", "Together these used 22 vCPU-minutes.", "Of these, the runs added for a study of the band edges with spin–orbit coupling (methods run: r²SCAN, r²SCAN+SOC) used 19 vCPU-minutes.", "A calculation may also rest on runs that weren't added for it."]}}